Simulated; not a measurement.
{"material": "amorphous Si₁O₁.₂₂N₀.₅₂ on SiGe", "family": "amorphous insulators on silicon, germanium and other cubic channels", "design": {"channel": "SiGe", "host": "Si", "guest": null, "share": 0.5, "nitrogen": 0.3}, "what": "one periodic stack of amorphous Si₁O₁.₂₂N₀.₅₂ and SiGe(001), with two interfaces", "formula": "Ge44N32O74Si97", "method": "A stack is periodic, with two abrupt interfaces on SiGe(001), and has no native oxide, interlayer, hydrogen or fixed charge. The insulator has just enough extra anions to take the electrons of the faces' cut bonds. The channel is an unstrained, ordered cell of eight atoms, and not a random alloy. The insulator was melted and quenched between the faces by the learned potential PET-MAD, with every mass set to 25 u, under restraints that keep the channel whole, its back bonds free of anions, the anions apart and the film unpolarised. Then r²SCAN relaxed it for up to about eight steps at one k-point, with the channel's inner planes held, and lined up the two sides by the potentials at their atoms. The insulator's edges are medians over 6 cells of the glass alone, which PET-MAD quenched and r²SCAN relaxed. They are from PBE0 with 1/ε∞ of exact exchange, in one snapshot of PET-MAD's zero-point and 300 K vibrations. The channel's edges are HSE06's at r²SCAN's lattice, with the valence edge raised as spin–orbit coupling raises r²SCAN's. The code is our DFT code, but for the channel's lattice and spin–orbit shift and the glass's ε∞, which are VASP's.", "check_against_measurements": {"summary": "This method failed its check, against internal photoemission from one group on 12 channels and photoemission from seven groups on silicon. Between channels, a change in the insulator's conduction edge over the channel's valence edge was 0.68 eV off (root mean square), where 0.5 was allowed and predicting no change gives 0.70. A change of insulator was 0.69 eV off for electrons, against 0.64, and 0.87 for holes, against 0.92. Without silica, both were about twice as far off as predicting no change. Against internal photoemission, the conduction edges of insulators other than silica lay 0.5 eV too low on silicon, on average, and 0.5 eV too high on germanium. Barriers for holes were 0.7 eV too high on average, and Al₂O₃'s and HfO₂'s on silicon 0.9 to 2.3 eV too high. Nine of the alloy channels weren't compared, SiGe among them. The channel's gap, which the barrier for electrons subtracts, is unchecked, as are the density, the permittivity and the bonds.", "properties": {}}, "caveats": ["The potential feels no long-range field, and it sets where the ions near the interface end up, and so the interface's dipole. Melting eight pairs again in r²SCAN moved their mean barriers by up to 0.7 eV, and the standard errors leave that out.", "A stack has a gap if r²SCAN gives it over 0.3 eV at its one k-point. The others are averaged in, and the mean is unsound if they are the majority.", "By our own rule, a cell is partly crystallised if its cations' strongest Bragg peak is over half a perfect crystal's. Glassy ones have 0.15 to 0.4 of it, and some lie between.", "The hybrid's gaps of these glasses can miss those of real films by about 2 eV either way. Silica's is 9.9 eV against a measured 8.9 (Afanas'ev and Stesmans, 2000)."], "this_stack": {"electron_barrier_ev": 2.695, "hole_barrier_ev": 3.001, "r2scan_gap_at_one_k_point_ev": 0.978}, "mean_of_all_stacks": {"electron_barrier_ev": null, "hole_barrier_ev": null, "percent_with_a_gap": 30.0}, "partly_crystallised": false, "strongest_bragg_peak_of_the_cations": 0.176, "mean_atom_of_the_channel_faces": {"bonds_to_insulator_anions": 2.0, "bonds_to_insulator_cations": 0.125, "bonds_along_the_face": 0.0, "share_with_under_four_bonds": 0.062}, "largest_force_left_ev_angstrom": 0.124, "quench_ps": 13.8, "structure_from_learned_potential": {"lattice_angstrom": [[11.106, 0.0, 0.0], [0.0, 11.106, 0.0], [0.0, 0.0, 32.562]], "sites_fractional": [["Si", 0.9628, 0.9643, 0.4334], ["Ge", 0.2495, 0.2601, 0.4262], ["Si", 0.0362, 0.5322, 0.4315], ["Ge", 0.2601, 0.7236, 0.4274], ["Si", 0.5119, 0.0226, 0.4229], ["Ge", 0.7276, 0.2088, 0.4164], ["Si", 0.5765, 0.5323, 0.4403], ["Ge", 0.7527, 0.7652, 0.4109], ["Si", 0.1232, 0.3883, 0.3852], ["Ge", 0.3807, 0.1384, 0.3829], ["Si", 0.1221, 0.8716, 0.3912], ["Ge", 0.4023, 0.6048, 0.3885], ["Si", 0.6203, 0.3771, 0.3868], ["Ge", 0.8913, 0.1092, 0.3821], ["Si", 0.6053, 0.881, 0.3769], ["Ge", 0.8965, 0.6263, 0.3831], ["Si", 0.0062, 0.2527, 0.3427], ["Ge", 0.2447, 0.0014, 0.3448], ["Si", 0.0125, 0.7551, 0.3413], ["Ge", 0.2546, 0.5035, 0.3424], ["Si", 0.5048, 0.2586, 0.3405], ["Ge", 0.7477, 0.0001, 0.3393], ["Si", 0.4951, 0.742, 0.3401], ["Ge", 0.7526, 0.5, 0.3433], ["Si", 0.1223, 0.125, 0.2984], ["Ge", 0.3778, 0.375, 0.2984], ["Si", 0.1223, 0.625, 0.2984], ["Ge", 0.3778, 0.875, 0.2984], ["Si", 0.6223, 0.125, 0.2984], ["Ge", 0.8778, 0.375, 0.2984], ["Si", 0.6223, 0.625, 0.2984], ["Ge", 0.8778, 0.875, 0.2984], ["Si", 0.0027, 0.0, 0.2558], ["Ge", 0.2472, 0.25, 0.2558], ["Si", 0.0027, 0.5, 0.2558], ["Ge", 0.2472, 0.75, 0.2558], ["Si", 0.5027, 0.0, 0.2558], ["Ge", 0.7472, 0.25, 0.2558], ["Si", 0.5027, 0.5, 0.2558], ["Ge", 0.7472, 0.75, 0.2558], ["Si", 0.1223, 0.375, 0.2132], ["Ge", 0.3778, 0.125, 0.2132], ["Si", 0.1223, 0.875, 0.2132], ["Ge", 0.3778, 0.625, 0.2132], ["Si", 0.6223, 0.375, 0.2132], ["Ge", 0.8778, 0.125, 0.2132], ["Si", 0.6223, 0.875, 0.2132], ["Ge", 0.8778, 0.625, 0.2132], ["Si", 0.0027, 0.25, 0.1705], ["Ge", 0.2472, 0.0, 0.1705], ["Si", 0.0027, 0.75, 0.1705], ["Ge", 0.2472, 0.5, 0.1705], ["Si", 0.5027, 0.25, 0.1705], ["Ge", 0.7472, 0.0, 0.1705], ["Si", 0.5027, 0.75, 0.1705], ["Ge", 0.7472, 0.5, 0.1705], ["Si", 0.1223, 0.125, 0.1279], ["Ge", 0.3778, 0.375, 0.1279], ["Si", 0.1223, 0.625, 0.1279], ["Ge", 0.3778, 0.875, 0.1279], ["Si", 0.6223, 0.125, 0.1279], ["Ge", 0.8778, 0.375, 0.1279], ["Si", 0.6223, 0.625, 0.1279], ["Ge", 0.8778, 0.875, 0.1279], ["Si", 0.011, 0.9956, 0.087], ["Ge", 0.2435, 0.2491, 0.0852], ["Si", 0.0016, 0.4985, 0.0865], ["Ge", 0.2476, 0.7536, 0.0849], ["Si", 0.5039, 0.0011, 0.0847], ["Ge", 0.7455, 0.2494, 0.0849], ["Si", 0.5081, 0.5004, 0.0838], ["Ge", 0.7459, 0.7433, 0.0849], ["Si", 0.1101, 0.3707, 0.0432], ["Ge", 0.3844, 0.1362, 0.0439], ["Si", 0.1371, 0.8909, 0.0408], ["Ge", 0.3807, 0.6313, 0.0437], ["Si", 0.6345, 0.3795, 0.04], ["Ge", 0.8768, 0.1119, 0.0481], ["Si", 0.6135, 0.8639, 0.0429], ["Ge", 0.877, 0.614, 0.0437], ["Si", 0.9905, 0.2327, 0.0046], ["Ge", 0.2773, 0.0233, 0.9902], ["Si", 0.0005, 0.757, 0.0121], ["Ge", 0.2646, 0.4787, 0.0076], ["Si", 0.4853, 0.2795, 0.0028], ["Ge", 0.7763, 0.9558, 0.0072], ["Si", 0.4633, 0.7834, 0.9982], ["Ge", 0.759, 0.4994, 0.9908], ["Si", 0.9771, 0.8542, 0.6006], ["O", 0.8191, 0.4993, 0.711], ["Si", 0.2474, 0.378, 0.7237], ["N", 0.0774, 0.6124, 0.8104], ["N", 0.3386, 0.9997, 0.8567], ["Si", 0.92, 0.5854, 0.8057], ["O", 0.4209, 0.202, 0.538], ["N", 0.2754, 0.0181, 0.774], ["N", 0.7277, 0.6326, 0.5466], ["Si", 0.6066, 0.5343, 0.6482], ["Si", 0.4364, 0.583, 0.7123], ["Si", 0.186, 0.5002, 0.8082], ["Si", 0.5739, 0.631, 0.9368], ["O", 0.156, 0.3722, 0.8412], ["Si", 0.3143, 0.3461, 0.8494], ["O", 0.5414, 0.8907, 0.886], ["N", 0.3675, 0.6968, 0.6834], ["N", 0.4526, 0.9604, 0.6956], ["O", 0.1403, 0.3606, 0.6907], ["N", 0.401, 0.8117, 0.6192], ["Si", 0.9413, 0.1767, 0.7719], ["O", 0.3398, 0.234, 0.8189], ["N", 0.0086, 0.0035, 0.484], ["N", 0.3811, 0.378, 0.9846], ["O", 0.4851, 0.0252, 0.5875], ["O", 0.9714, 0.4707, 0.472], ["Si", 0.767, 0.022, 0.7335], ["O", 0.3691, 0.7506, 0.4688], ["O", 0.6095, 0.276, 0.8245], ["Si", 0.5155, 0.0936, 0.708], ["Si", 0.0782, 0.6261, 0.62], ["Si", 0.6651, 0.5032, 0.5272], ["O", 0.11, 0.3607, 0.603], ["Si", 0.4631, 0.5156, 0.7992], ["O", 0.195, 0.4619, 0.7607], ["O", 0.9814, 0.2478, 0.5025], ["Si", 0.5271, 0.143, 0.5635], ["O", 0.0934, 0.8468, 0.7661], ["O", 0.5173, 0.2126, 0.959], ["Si", 0.8547, 0.9383, 0.9189], ["Si", 0.7595, 0.795, 0.7842], ["O", 0.8358, 0.8221, 0.5224], ["Si", 0.0115, 0.2938, 0.6872], ["O", 0.1894, 0.1669, 0.5226], ["N", 0.1471, 0.6924, 0.896], ["O", 0.8965, 0.8511, 0.9991], ["O", 0.1334, 0.1586, 0.4438], ["N", 0.3093, 0.0911, 0.9354], ["Si", 0.3316, 0.9214, 0.8113], ["O", 0.4618, 0.2026, 0.6775], ["Si", 0.4201, 0.1906, 0.9222], ["Si", 0.6884, 0.616, 0.8487], ["Si", 0.8945, 0.3519, 0.4844], ["O", 0.0366, 0.8359, 0.8432], ["Si", 0.4412, 0.341, 0.664], ["N", 0.9347, 0.2841, 0.7325], ["O", 0.8871, 0.0182, 0.7047], ["O", 0.0901, 0.7609, 0.5993], ["O", 0.7007, 0.3314, 0.753], ["Si", 0.9699, 0.3987, 0.6032], ["O", 0.4357, 0.6114, 0.7619], ["O", 0.6327, 0.0543, 0.8388], ["O", 0.642, 0.6078, 0.9803], ["O", 0.9743, 0.9539, 0.5635], ["N", 0.3733, 0.4398, 0.7005], ["O", 0.6182, 0.8314, 0.5728], ["Si", 0.6612, 0.8192, 0.8735], ["Si", 0.412, 0.8433, 0.6715], ["Si", 0.8817, 0.5417, 0.6685], ["N", 0.9792, 0.2978, 0.899], ["Si", 0.1161, 0.7689, 0.8079], ["Si", 0.7379, 0.3102, 0.5635], ["O", 0.15, 0.9362, 0.9064], ["O", 0.8854, 0.2429, 0.9652], ["O", 0.078, 0.6724, 0.9794], ["N", 0.7261, 0.89, 0.7506], ["O", 0.3119, 0.3122, 0.4739], ["Si", 0.3441, 0.161, 0.7738], ["N", 0.6637, 0.1841, 0.5656], ["O", 0.0827, 0.1662, 0.97], ["O", 0.4848, 0.5206, 0.9229], ["O", 0.8118, 0.1117, 0.772], ["Si", 0.4552, 0.8527, 0.4889], ["N", 0.0075, 0.6196, 0.6655], ["N", 0.8236, 0.8927, 0.4425], ["Si", 0.4795, 0.8788, 0.5797], ["O", 0.1461, 0.1528, 0.8719], ["N", 0.9617, 0.5454, 0.5879], ["O", 0.9512, 0.8284, 0.9209], ["N", 0.7561, 0.5669, 0.6352], ["O", 0.7556, 0.9709, 0.9537], ["O", 0.5752, 0.5834, 0.6948], ["Si", 0.904, 0.953, 0.5203], ["Si", 0.2467, 0.4187, 0.5985], ["O", 0.8286, 0.569, 0.8453], ["O", 0.8963, 0.4592, 0.7831], ["N", 0.4927, 0.1598, 0.7576], ["O", 0.2606, 0.7916, 0.8141], ["N", 0.6396, 0.0843, 0.4455], ["N", 0.6816, 0.7555, 0.8255], ["Si", 0.5796, 0.2806, 0.7762], ["Si", 0.3697, 0.4402, 0.9359], ["N", 0.6157, 0.8515, 0.4916], ["Si", 0.0549, 0.2599, 0.856], ["Si", 0.8229, 0.6271, 0.5907], ["O", 0.0495, 0.084, 0.7673], ["O", 0.8691, 0.3068, 0.586], ["O", 0.9894, 0.9388, 0.6396], ["Si", 0.7119, 0.9678, 0.4715], ["N", 0.2363, 0.5722, 0.6136], ["Si", 0.8278, 0.3354, 0.9176], ["O", 0.1283, 0.9837, 0.702], ["O", 0.4865, 0.3932, 0.774], ["O", 0.3471, 0.3446, 0.6251], ["Si", 0.2362, 0.043, 0.8915], ["Si", 0.0062, 0.0255, 0.6777], ["O", 0.2654, 0.244, 0.7426], ["Si", 0.071, 0.8198, 0.892], ["O", 0.2772, 0.3849, 0.5507], ["O", 0.0249, 0.1664, 0.6643], ["N", 0.3583, 0.3252, 0.8994], ["O", 0.7854, 0.0356, 0.509], ["N", 0.3324, 0.4899, 0.8283], ["O", 0.4867, 0.7405, 0.9516], ["O", 0.4765, 0.9146, 0.8087], ["O", 0.4289, 0.9733, 0.4614], ["O", 0.5797, 0.5373, 0.8284], ["O", 0.8166, 0.3084, 0.4469], ["Si", 0.0801, 0.1429, 0.4898], ["O", 0.6678, 0.6457, 0.4359], ["O", 0.8717, 0.7012, 0.7797], ["Si", 0.298, 0.2684, 0.5211], ["O", 0.6628, 0.0898, 0.7065], ["O", 0.5745, 0.3907, 0.6516], ["O", 0.8579, 0.7678, 0.6003], ["O", 0.6454, 0.424, 0.5696], ["O", 0.777, 0.9044, 0.8794], ["O", 0.9713, 0.2384, 0.8166], ["O", 0.4923, 0.5856, 0.6197], ["O", 0.4097, 0.8603, 0.5364], ["N", 0.5708, 0.4933, 0.4892], ["O", 0.9382, 0.0567, 0.9122], ["Si", 0.6419, 0.1854, 0.8621], ["Si", 0.5002, 0.9936, 0.853], ["Si", 0.6966, 0.7824, 0.5328], ["N", 0.8101, 0.4642, 0.9413], ["Si", 0.1523, 0.6301, 0.9396], ["Si", 0.9854, 0.1785, 0.9317], ["O", 0.9337, 0.3874, 0.6548], ["O", 0.1411, 0.6235, 0.4477], ["O", 0.7898, 0.3881, 0.5195], ["N", 0.2412, 0.5163, 0.951], ["Si", 0.8302, 0.3935, 0.7447], ["N", 0.7327, 0.2475, 0.8946], ["Si", 0.1398, 0.9804, 0.7516], ["N", 0.6563, 0.6765, 0.8959], ["O", 0.3689, 0.8907, 0.9924], ["O", 0.5067, 0.1391, 0.8854], ["Si", 0.3649, 0.6571, 0.6299]]}, "structure_after_r2scan": {"lattice_angstrom": [[11.106, 0.0, 0.0], [0.0, 11.106, 0.0], [0.0, 0.0, 32.562]], "sites_fractional": [["Si", 0.9593, 0.9603, 0.4325], ["Ge", 0.2444, 0.2579, 0.4253], ["Si", 0.0327, 0.53, 0.4295], ["Ge", 0.2556, 0.7214, 0.4257], ["Si", 0.5072, 0.0203, 0.4206], ["Ge", 0.7249, 0.2051, 0.4153], ["Si", 0.5723, 0.5272, 0.4382], ["Ge", 0.7483, 0.762, 0.4106], ["Si", 0.1213, 0.386, 0.3843], ["Ge", 0.3768, 0.1386, 0.3818], ["Si", 0.1198, 0.8688, 0.3911], ["Ge", 0.3998, 0.6043, 0.3879], ["Si", 0.6199, 0.3728, 0.3862], ["Ge", 0.8902, 0.1076, 0.3824], ["Si", 0.6027, 0.8769, 0.3764], ["Ge", 0.8926, 0.6258, 0.3826], ["Si", 0.0039, 0.2505, 0.3421], ["Ge", 0.2425, 0.9989, 0.3444], ["Si", 0.0105, 0.7533, 0.3408], ["Ge", 0.2534, 0.5019, 0.3417], ["Si", 0.5027, 0.2582, 0.3399], ["Ge", 0.7458, 0.9979, 0.3392], ["Si", 0.4927, 0.74, 0.3392], ["Ge", 0.7505, 0.4977, 0.3428], ["Si", 0.1223, 0.125, 0.2984], ["Ge", 0.3778, 0.375, 0.2984], ["Si", 0.1223, 0.625, 0.2984], ["Ge", 0.3778, 0.875, 0.2984], ["Si", 0.6223, 0.125, 0.2984], ["Ge", 0.8778, 0.375, 0.2984], ["Si", 0.6223, 0.625, 0.2984], ["Ge", 0.8778, 0.875, 0.2984], ["Si", 0.0027, 0.0, 0.2558], ["Ge", 0.2472, 0.25, 0.2558], ["Si", 0.0027, 0.5, 0.2558], ["Ge", 0.2472, 0.75, 0.2558], ["Si", 0.5027, 0.0, 0.2558], ["Ge", 0.7472, 0.25, 0.2558], ["Si", 0.5027, 0.5, 0.2558], ["Ge", 0.7472, 0.75, 0.2558], ["Si", 0.1223, 0.375, 0.2132], ["Ge", 0.3778, 0.125, 0.2132], ["Si", 0.1223, 0.875, 0.2132], ["Ge", 0.3778, 0.625, 0.2132], ["Si", 0.6223, 0.375, 0.2132], ["Ge", 0.8778, 0.125, 0.2132], ["Si", 0.6223, 0.875, 0.2132], ["Ge", 0.8778, 0.625, 0.2132], ["Si", 0.0027, 0.25, 0.1705], ["Ge", 0.2472, 0.0, 0.1705], ["Si", 0.0027, 0.75, 0.1705], ["Ge", 0.2472, 0.5, 0.1705], ["Si", 0.5027, 0.25, 0.1705], ["Ge", 0.7472, 0.0, 0.1705], ["Si", 0.5027, 0.75, 0.1705], ["Ge", 0.7472, 0.5, 0.1705], ["Si", 0.1223, 0.125, 0.1279], ["Ge", 0.3778, 0.375, 0.1279], ["Si", 0.1223, 0.625, 0.1279], ["Ge", 0.3778, 0.875, 0.1279], ["Si", 0.6223, 0.125, 0.1279], ["Ge", 0.8778, 0.375, 0.1279], ["Si", 0.6223, 0.625, 0.1279], ["Ge", 0.8778, 0.875, 0.1279], ["Si", 0.0072, 0.9987, 0.0868], ["Ge", 0.2406, 0.2517, 0.0849], ["Si", 0.998, 0.5013, 0.0863], ["Ge", 0.2455, 0.7568, 0.0849], ["Si", 0.5007, 0.0034, 0.0845], ["Ge", 0.7432, 0.2523, 0.0848], ["Si", 0.5057, 0.5029, 0.0834], ["Ge", 0.7435, 0.7455, 0.0847], ["Si", 0.1064, 0.3745, 0.0424], ["Ge", 0.3816, 0.1404, 0.0429], ["Si", 0.1326, 0.8936, 0.0406], ["Ge", 0.3774, 0.6347, 0.0429], ["Si", 0.6318, 0.382, 0.0387], ["Ge", 0.8731, 0.1148, 0.0473], ["Si", 0.6102, 0.8671, 0.0421], ["Ge", 0.8745, 0.6174, 0.043], ["Si", 0.9849, 0.2367, 0.0039], ["Ge", 0.2732, 0.0263, 0.99], ["Si", 0.9961, 0.7623, 0.0112], ["Ge", 0.2584, 0.4854, 0.0068], ["Si", 0.4794, 0.2855, 0.0018], ["Ge", 0.7727, 0.9589, 0.0067], ["Si", 0.4591, 0.7871, 0.9977], ["Ge", 0.7536, 0.5044, 0.9898], ["Si", 0.9637, 0.8583, 0.6], ["O", 0.8055, 0.5035, 0.71], ["Si", 0.233, 0.3846, 0.7226], ["N", 0.0649, 0.6195, 0.8087], ["N", 0.3269, 0.0074, 0.855], ["Si", 0.9078, 0.5918, 0.804], ["O", 0.4117, 0.2069, 0.5377], ["N", 0.2625, 0.025, 0.7725], ["N", 0.7176, 0.6336, 0.5451], ["Si", 0.5935, 0.5394, 0.647], ["Si", 0.4215, 0.5892, 0.7107], ["Si", 0.1733, 0.5068, 0.8074], ["Si", 0.5691, 0.6363, 0.936], ["O", 0.1431, 0.3787, 0.8405], ["Si", 0.3027, 0.3534, 0.8486], ["O", 0.5302, 0.8991, 0.8847], ["N", 0.3552, 0.7032, 0.6813], ["N", 0.4388, 0.9677, 0.6939], ["O", 0.1253, 0.3675, 0.6897], ["N", 0.3911, 0.8169, 0.6171], ["Si", 0.9281, 0.1812, 0.771], ["O", 0.3255, 0.2418, 0.8176], ["N", 0.0028, 0.0018, 0.4833], ["N", 0.3757, 0.3854, 0.9839], ["O", 0.4771, 0.0282, 0.5857], ["O", 0.9669, 0.4696, 0.47], ["Si", 0.7536, 0.0291, 0.7321], ["O", 0.3616, 0.7492, 0.4676], ["O", 0.5916, 0.2855, 0.824], ["Si", 0.502, 0.1009, 0.7069], ["Si", 0.0656, 0.6302, 0.6189], ["Si", 0.6567, 0.5033, 0.5255], ["O", 0.0986, 0.3656, 0.6022], ["Si", 0.4497, 0.5245, 0.7976], ["O", 0.1815, 0.4675, 0.76], ["O", 0.9729, 0.2457, 0.5001], ["Si", 0.5196, 0.1472, 0.5622], ["O", 0.0815, 0.852, 0.7641], ["O", 0.5078, 0.2181, 0.9578], ["Si", 0.8439, 0.9458, 0.9178], ["Si", 0.7487, 0.8023, 0.7821], ["O", 0.8274, 0.823, 0.5214], ["Si", 0.9979, 0.2988, 0.6862], ["O", 0.1815, 0.1683, 0.5217], ["N", 0.1324, 0.6958, 0.8937], ["O", 0.8905, 0.8529, 0.9969], ["O", 0.1283, 0.1562, 0.4427], ["N", 0.2994, 0.0952, 0.9348], ["Si", 0.3192, 0.9285, 0.8098], ["O", 0.4473, 0.2087, 0.6764], ["Si", 0.4089, 0.1967, 0.9216], ["Si", 0.6772, 0.6259, 0.847], ["Si", 0.8882, 0.3523, 0.4827], ["O", 0.0241, 0.8429, 0.8412], ["Si", 0.427, 0.3471, 0.663], ["N", 0.9209, 0.2886, 0.7314], ["O", 0.8734, 0.0292, 0.7032], ["O", 0.0771, 0.7658, 0.5987], ["O", 0.6883, 0.3371, 0.753], ["Si", 0.9586, 0.4025, 0.6021], ["O", 0.4196, 0.6189, 0.7602], ["O", 0.6183, 0.0635, 0.8366], ["O", 0.6384, 0.6151, 0.9794], ["O", 0.9622, 0.9576, 0.5629], ["N", 0.3584, 0.4463, 0.699], ["O", 0.608, 0.8332, 0.5707], ["Si", 0.6508, 0.8287, 0.8725], ["Si", 0.4004, 0.8499, 0.6695], ["Si", 0.8684, 0.5455, 0.6677], ["N", 0.9674, 0.3031, 0.8981], ["Si", 0.1041, 0.7756, 0.8062], ["Si", 0.731, 0.3108, 0.5615], ["O", 0.1395, 0.9397, 0.9044], ["O", 0.8775, 0.249, 0.9656], ["O", 0.0701, 0.6784, 0.9776], ["N", 0.7154, 0.8944, 0.7475], ["O", 0.305, 0.3125, 0.473], ["Si", 0.3301, 0.1687, 0.7726], ["N", 0.6581, 0.1834, 0.5623], ["O", 0.0756, 0.1721, 0.9686], ["O", 0.4822, 0.524, 0.9222], ["O", 0.7985, 0.1159, 0.7713], ["Si", 0.4479, 0.8526, 0.4867], ["N", 0.9944, 0.6225, 0.6641], ["N", 0.8196, 0.8902, 0.4414], ["Si", 0.4702, 0.8828, 0.5774], ["O", 0.1351, 0.159, 0.8711], ["N", 0.9495, 0.5492, 0.587], ["O", 0.938, 0.8341, 0.9185], ["N", 0.7431, 0.571, 0.6342], ["O", 0.7463, 0.9752, 0.9534], ["O", 0.5608, 0.5884, 0.6936], ["Si", 0.8962, 0.9536, 0.519], ["Si", 0.2348, 0.4234, 0.5971], ["O", 0.816, 0.5764, 0.8433], ["O", 0.8853, 0.4647, 0.782], ["N", 0.4786, 0.168, 0.7563], ["O", 0.2484, 0.7988, 0.8126], ["N", 0.6345, 0.0813, 0.4433], ["N", 0.673, 0.7662, 0.8243], ["Si", 0.5649, 0.2885, 0.7754], ["Si", 0.3645, 0.4472, 0.9353], ["N", 0.6086, 0.8501, 0.4893], ["Si", 0.043, 0.2648, 0.8552], ["Si", 0.8109, 0.6304, 0.5896], ["O", 0.0357, 0.0882, 0.7662], ["O", 0.8603, 0.3083, 0.5851], ["O", 0.973, 0.943, 0.639], ["Si", 0.7067, 0.9658, 0.4695], ["N", 0.2241, 0.577, 0.612], ["Si", 0.8162, 0.3418, 0.9157], ["O", 0.1149, 0.9905, 0.7005], ["O", 0.4736, 0.4024, 0.7723], ["O", 0.3345, 0.3497, 0.6238], ["Si", 0.2252, 0.0481, 0.8906], ["Si", 0.9927, 0.0319, 0.6764], ["O", 0.2507, 0.2498, 0.741], ["Si", 0.0583, 0.8248, 0.8901], ["O", 0.2648, 0.388, 0.5493], ["O", 0.013, 0.1725, 0.6627], ["N", 0.348, 0.3323, 0.8986], ["O", 0.7786, 0.0357, 0.5068], ["N", 0.32, 0.4969, 0.827], ["O", 0.4801, 0.7444, 0.9508], ["O", 0.4638, 0.9205, 0.8072], ["O", 0.4222, 0.9716, 0.4585], ["O", 0.5679, 0.5493, 0.8259], ["O", 0.8063, 0.3115, 0.4459], ["Si", 0.0734, 0.1415, 0.4885], ["O", 0.6652, 0.6399, 0.4348], ["O", 0.858, 0.7055, 0.7773], ["Si", 0.2886, 0.271, 0.5203], ["O", 0.649, 0.0968, 0.7052], ["O", 0.5606, 0.3962, 0.6505], ["O", 0.845, 0.7714, 0.5994], ["O", 0.6383, 0.4242, 0.568], ["O", 0.7647, 0.9169, 0.8782], ["O", 0.9601, 0.2436, 0.8155], ["O", 0.4804, 0.5908, 0.6179], ["O", 0.4016, 0.8649, 0.5339], ["N", 0.5633, 0.4905, 0.4873], ["O", 0.9287, 0.0633, 0.9122], ["Si", 0.6275, 0.1932, 0.8608], ["Si", 0.4876, 0.0005, 0.8514], ["Si", 0.6877, 0.7831, 0.5311], ["N", 0.7981, 0.4706, 0.9392], ["Si", 0.1452, 0.6374, 0.9378], ["Si", 0.9752, 0.1857, 0.9314], ["O", 0.9196, 0.3917, 0.6537], ["O", 0.1382, 0.6202, 0.4456], ["O", 0.7855, 0.3899, 0.5183], ["N", 0.238, 0.5273, 0.9501], ["Si", 0.8176, 0.3986, 0.7441], ["N", 0.7224, 0.2528, 0.8926], ["Si", 0.1271, 0.9863, 0.7501], ["N", 0.6468, 0.6853, 0.8943], ["O", 0.3621, 0.8922, 0.9915], ["O", 0.4937, 0.1461, 0.8842], ["Si", 0.3532, 0.6627, 0.628]]}, "definitions": "The barrier for holes is the channel's valence edge less the insulator's, and that for electrons is the insulator's conduction edge less the channel's. By our own rule, the glass's valence edge passes over one filled level for every 20 anions, which in oxides usually puts it 0.2 to 0.7 eV under the highest, and with nitrogen can put it further. Its conduction edge passes over up to as many empty levels that are spread over fewer than ten atoms.", "notes_on_the_results": {"why_null": "Most of this design's stacks have no gap, so charge can cross their interfaces and pin the line-up. The mean barriers are left null, as are those of each stack with no gap."}, "run_times": ["r²SCAN and HSE06 on the channel's crystal in our DFT code (8 atoms): 40 s on 16 vCPUs (AMD EPYC).", "melt, quench and vibrations of the glass with PET-MAD, 6 runs (118 atoms): 2,823 to 2,901 s each on 4 vCPUs (AMD EPYC).", "r²SCAN relaxation of the glass in our DFT code, 6 runs (118 atoms): 81 to 374 s each on 16 vCPUs (AMD EPYC, Intel Xeon).", "levels of the glass in our DFT code, once with HSE06 and twice with dielectric-dependent PBE0, 6 runs (118 atoms): 159 to 203 s each on 16 vCPUs (AMD EPYC).", "melt and quench of the insulator on the channel with PET-MAD, 10 runs (247 atoms): 630 to 1,449 s each on 16 vCPUs (AMD EPYC, Intel Xeon).", "r²SCAN relaxation of the stack in our DFT code, 10 runs (247 atoms): 194 to 382 s each on 16 vCPUs (AMD EPYC, Intel Xeon)."]}